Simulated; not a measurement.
{"formula": "Pd3Au12In", "space_group": "P4/mmm", "property": "plasma frequency and Fermi velocity", "method": {"name": "r²SCAN", "program": "The DFT code and BoltzTraP2 26.3.1", "known_error": "In our tests on 28 metals, its plasma frequencies missed the measured ones by 13% in the median and were mostly too high, most of all in the magnets Fe and FeSn, at 1.7 and 2.6 times the measured."}, "notes": ["BoltzTraP2 interpolated the bands from 3366 irreducible k-points. The sums over the Fermi surface are at 300 K, without spin–orbit coupling. The plasma frequency is Drude's, unscreened. All electrons are taken to have one mean free path λ, which isn't calculated. Correlations that make electrons heavier are left out."], "values": {"plasma_frequency_eV": 6.15, "rms_fermi_velocity_1e5_m_per_s": 9.73, "resistivity_times_mean_free_path_1e-16_ohm_m2": 13.5, "lowest_plasma_frequency_eV": 5.88, "highest_plasma_frequency_eV": 6.29, "resistivity_times_mean_free_path_along_best_axis_1e-16_ohm_m2": 12.8, "resistivity_times_mean_free_path_along_worst_axis_1e-16_ohm_m2": 15.2}, "structure": {"cell": {"a": 4.143, "c": 16.029}, "sites": [["Pd", "1a", 0, 0, 0], ["Pd", "2g", 0, 0, 0.2463], ["Au", "1c", 0.5, 0.5, 0], ["Au", "1d", 0.5, 0.5, 0.5], ["Au", "2h", 0.5, 0.5, 0.2453], ["Au", "4i", 0, 0.5, 0.1229], ["Au", "4i", 0, 0.5, 0.3695], ["In", "1b", 0, 0, 0.5]], "relaxed_in": "r²SCAN", "starting_structure": "a calculated one from the Alexandria database"}, "ground_state": {"method": "r²SCAN", "program": "dft", "energy_above_hull_meV_per_atom": 43, "magnetic_order": "none"}, "notes_on_the_results": {"notes": ["The plasma frequency is 6.29 eV in the ab plane and 5.88 along c, with a root mean square of 6.15. On their own k-mesh, these sums have 0.26 states per eV and atom at the Fermi level.", "The resistivity times λ is 12.8 × 10⁻¹⁶ Ω m² in the ab plane and 15.2 along c, with a harmonic mean of 13.5."]}, "run_times": {"this_property": ["r²SCAN single point with band energies, 17 runs (16 atoms, 196 k-points): from 15 s (bands at 40 k-points) to 94 s (bands at 320 k-points) on 16 vCPUs (Intel Xeon), summing to 17 min.", "BoltzTraP2, band interpolation and Boltzmann transport, 5 runs (16 atoms, 10 bands): from 13 s (40 irreducible k-points) to 28 s (1,224 irreducible k-points) on 4 vCPUs (AMD EPYC), summing to 87 s.", "BoltzTraP2, band interpolation and Boltzmann transport (16 atoms, 10 bands, 3,366 irreducible k-points): 76 s on 32 vCPUs (AMD EPYC).", "Together these used 5.2 vCPU-hours."]}}